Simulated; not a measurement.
{"material": "amorphous TeO₂", "defect": "interstitial Cu", "method": "These results are calculated by density functional theory, in the hybrid HSE06 unless a key names another functional. The film is modelled by 6 periodic cells, with no surface, which were chosen from 8 for a low energy and a wide gap. First the learned potential PET-MAD-S 1.6 quenched them from the melt at about 50 K/ps, with springs to keep hot anions from pairing. r²SCAN then aged each by keeping whichever of over 100 local disturbances lowered it, and r²SCAN+rVV10 relaxed it to zero stress. Plain r²SCAN then relaxed its atoms once more. Each site is a random hollow of a cell. The film only relaxes about the defect, and isn't melted or annealed with it, so an impurity that was there during growth may be bonded otherwise. The search can move the defect by a bond or more, and to another place at each charge. Our plane-wave PAW DFT code relaxed each charge at fixed volume and spin, first in r²SCAN (500 eV) from distorted starts and from the neighbouring charges' structures, and then in HSE06 (450 eV) from the best of those, at Γ. Spin–orbit coupling and zero-point motion are left out. Charged cells have Kumagai and Oba's correction, and vertical levels that of Gake et al., both in our own code, with the film's dielectric constants from perturbation theory in r²SCAN, at Γ in one to three of its cells.", "known_error": "In our tests, mostly on vacancies, H and main-group guests in oxides and nitrides, a site's thermodynamic level in HSE06 moved by 0.05 eV in VASP at the same structures (root mean square), by 0.2 in a cell four times as large, and by 0.2 with 60% more starts, which moved a mean of six sites by 0.1. Most hardly moved, and a few by 1 eV or more. Those starts moved HSE06's vertical levels by 0.4 eV, and formation energies in both HSE06 and r²SCAN by 0.2, apart from two sites in Si₃N₄. Where we compared them, HSE06's gaps of such cells lay from about 1.5 eV under measured ones (SiO₂ and AlN) to about 1 over (Nb₂O₅), so whether a level near an edge is in a real film's gap isn't settled.", "check_against_measurements": "In HSE06, eleven vertical levels in amorphous oxides were 0.9 eV from measured absorption, photoemission and detrapping energies (root mean square), which misses our bar of 0.6, though an absorption also has the attraction that these leave out. The error in a change was 1.2 eV, against 2.1 for predicting none. HSE06's thermodynamic levels in two silicate glasses failed against redox potentials in melts: under 80% of pairs were in order, and changes were worse than predicting none. A melt compensates each charge and these cells don't, and the errors follow the defect's charge, by about 1 eV for each unit.", "definitions": "A level is the Fermi level at which two relaxed charges are equal in energy, whatever barrier lies between them. A vertical level keeps the atoms of its first charge, and has no attraction between electron and hole. Each method's edges are its own highest filled and lowest empty levels of the same cell with nothing added. They can be tail states, and they and the film's own traps can lie on the miscoordinated atoms that a fast quench leaves. U is the level at which a charge gains an electron less that at which it loses one. It is given only at sites where every carrier is on or beside the defect, and the spin on the Cu changes in both steps with no bond between anions made or broken, so its mean needn't be the difference of the mean levels. A carrier counts as spread if under about half of it lies in a sphere of 15 atoms' volume. So small a cell can't hold a shallow, hydrogen-like state. A state with no unpaired electron is spin-restricted. Each method has its own state of each charge, which is the lowest that it found, except that one with a spread carrier has to be 0.7 eV lower to count, and one with a carrier trapped elsewhere 0.5 eV. Charges that weren't tried can be lower, as the film itself can trap further carriers. A bond is any contact within 0.45 Å of the covalent radii's sum that no third atom bridges at over 80°. Formation energies have the Fermi level at the method's own valence edge, and exchange atoms with fcc Cu. They leave out what the glass itself gained, where undoing the defect shows a gain. If the Cu held all the change, its formal valence would be the charge. An atom's spin or share is that in its Voronoi cell.", "charges_tried": ["+3", "+2", "+1", "0", "−1"], "site": "1 of 6", "place_angstrom": [11.72, 7.09, 2.66], "the_host_cells_atoms_by_number_of_bonds_in_r2scan": {"O": {"1": 5, "2": 60, "3": 3}, "Te": {"3": 7, "4": 22, "5": 5}}, "structure_before_relaxing_made_from_the_r2scan_host": {"lattice_angstrom": [[11.894, 0.206, -0.217], [0.2, 11.79, -0.19], [-0.205, -0.193, 11.288]], "positions_angstrom": {"O1": [2.21, 4.46, 8.85], "O2": [6.53, 3.97, 1.9], "O3": [2.12, 2.69, 11.15], "O4": [11.1, 4.99, 8.81], "O5": [1.44, 1.17, 5.72], "O6": [6.13, 6.05, 4.78], "O7": [7.76, 10.68, 8.8], "O8": [3.47, 2.15, 4.01], "O9": [0.58, 11.64, 7.72], "O10": [4.04, 11.65, 2.13], "O11": [8.65, 6.11, 3.17], "O12": [6.96, 3.27, 10.67], "O13": [4.02, 6.39, 2.99], "O14": [11.91, 0.46, 3.12], "O15": [9.44, 11.64, 6.74], "O16": [11.29, 5.14, 3.7], "O17": [0.77, 2.65, 7.85], "O18": [10.37, 1.85, 8.34], "O19": [0.16, 1.11, 0.31], "O20": [1.53, 3.84, 5.08], "O21": [10.09, 8.66, 6.51], "O22": [5.46, 8.02, -0.39], "O23": [8.98, 9.39, 4.26], "O24": [7.73, 1.47, 8.66], "O25": [0.63, 7.56, 5.93], "O26": [10.71, 2.7, 3.74], "O27": [9.39, 2.39, 10.83], "O28": [6.33, 3.64, 8.11], "O29": [0.35, 8.3, 0.06], "O30": [11.64, 10.17, 4.73], "O31": [12.02, 7.44, 8.4], "O32": [8.0, 5.2, 6.69], "O33": [4.45, 2.4, 1.49], "O34": [3.13, 10.97, 8.52], "O35": [6.31, 9.31, 4.56], "O36": [0.74, 5.66, 11.02], "O37": [1.7, 5.24, 2.71], "O38": [11.4, 3.94, 1.26], "O39": [2.45, 9.65, 5.96], "O40": [6.12, 10.71, 0.48], "O41": [1.03, 10.29, 10.0], "O42": [5.08, 10.09, 6.92], "O43": [4.25, 8.02, 4.93], "O44": [8.81, 5.07, 0.49], "O45": [7.54, 7.85, 6.52], "O46": [4.6, 9.09, 2.47], "O47": [10.01, 6.34, 5.62], "O48": [10.79, 3.91, 6.27], "O49": [5.95, 3.59, 5.44], "O50": [4.11, 0.69, 6.38], "O51": [7.52, 6.53, 9.45], "O52": [8.77, 10.65, 0.3], "O53": [3.41, 1.8, 8.74], "O54": [6.19, 1.81, 3.61], "O55": [4.81, 6.1, 9.04], "O56": [1.64, 10.48, 1.33], "O57": [2.61, 7.63, 10.27], "O58": [3.59, 5.32, 0.14], "O59": [3.02, 0.16, 11.17], "O60": [1.59, 7.94, 3.24], "O61": [7.55, 11.6, 4.53], "O62": [8.55, 2.24, 5.02], "O63": [9.66, 8.86, 9.7], "O64": [9.25, 0.77, 2.26], "O65": [7.17, 1.32, 0.73], "O66": [2.77, 7.43, 7.61], "O67": [7.71, 7.5, 0.85], "O68": [11.44, 9.77, 2.12], "Te69": [6.1, 5.13, 6.54], "Te70": [9.26, 6.58, 1.53], "Te71": [10.16, 0.87, 3.9], "Te72": [7.91, 9.32, 10.11], "Te73": [1.35, 8.66, 7.29], "Te74": [10.76, 8.46, 4.71], "Te75": [4.12, 7.83, 9.1], "Te76": [2.84, 1.34, 1.45], "Te77": [12.37, 4.76, 7.45], "Te78": [7.64, 11.56, 1.57], "Te79": [4.21, 9.98, 5.25], "Te80": [1.49, 0.18, 9.62], "Te81": [2.44, 6.72, 0.54], "Te82": [5.63, 7.49, 3.6], "Te83": [6.3, 6.21, 10.78], "Te84": [2.8, 2.44, 5.76], "Te85": [0.64, 3.61, 3.24], "Te86": [5.13, 3.34, 3.06], "Te87": [1.01, 10.26, 3.34], "Te88": [6.88, 1.57, 5.43], "Te89": [11.19, 6.9, 9.94], "Te90": [11.53, 1.53, 6.77], "Te91": [3.37, 3.54, 10.01], "Te92": [9.76, 4.54, 4.77], "Te93": [4.47, 0.24, 8.17], "Te94": [7.79, 9.93, 5.64], "Te95": [7.96, 3.34, 9.02], "Te96": [9.04, 7.0, 7.18], "Te97": [11.92, 10.37, 0.14], "Te98": [2.41, 6.52, 4.06], "Te99": [9.42, 11.98, 8.54], "Te100": [8.15, 3.11, 1.05], "Te101": [4.36, 10.14, 0.96], "Te102": [11.28, 2.83, 10.88], "Cu103": [11.72, 7.09, 2.66]}}, "gap_in_hse06_ev": 4.0, "gap_in_r2scan_ev": 3.18, "levels": [{"charges": "+3/+2", "above_valence_edge_in_hse06_ev": 0.97, "below_conduction_edge_in_hse06_ev": 3.03, "above_valence_edge_in_r2scan_ev": 0.54, "notes_on_hse06": ["Here a carrier lies mainly on the film's atoms beyond the defect's first neighbours at charge +3, in a trap that the film has anyway or that the defect made."]}, {"charges": "+2/+1", "above_valence_edge_in_hse06_ev": 1.55, "below_conduction_edge_in_hse06_ev": 2.45, "above_valence_edge_in_r2scan_ev": 1.04}, {"charges": "+1/0", "above_valence_edge_in_hse06_ev": 2.83, "below_conduction_edge_in_hse06_ev": 1.18, "above_valence_edge_in_r2scan_ev": 2.22}, {"charges": "0/−1", "above_valence_edge_in_hse06_ev": 1.67, "below_conduction_edge_in_hse06_ev": 2.34, "above_valence_edge_in_r2scan_ev": 1.42}, {"charges": "+1/−1", "above_valence_edge_in_hse06_ev": 2.25, "below_conduction_edge_in_hse06_ev": 1.76, "above_valence_edge_in_r2scan_ev": 1.82}], "vertical_levels": [{"from_charge": "+2", "to_charge": "+1", "above_valence_edge_in_hse06_ev": 3.51, "below_conduction_edge_in_hse06_ev": 0.49}, {"from_charge": "0", "to_charge": "+1", "above_valence_edge_in_hse06_ev": 0.53, "below_conduction_edge_in_hse06_ev": 3.47}, {"from_charge": "0", "to_charge": "−1", "above_valence_edge_in_hse06_ev": 3.54, "below_conduction_edge_in_hse06_ev": 0.46}, {"from_charge": "−1", "to_charge": "0", "above_valence_edge_in_hse06_ev": 0.59, "below_conduction_edge_in_hse06_ev": 3.41}], "u_by_charge_in_hse06_ev": {"+1": 1.28, "0": -1.16}, "states_in_hse06": [{"charge": "+3", "unpaired_electrons": 0, "carriers": "some trapped elsewhere in the film", "lowest_of_the_charges_tried_at_fermi_levels": "below 0.97 eV", "formation_energy_in_r2scan_ev": -2.27, "correction_included_in_hse06_ev": 0.74, "bonds_of_the_added_Cu": "O at 2.03, O at 2.05, O at 2.37, Te at 2.47, Te at 2.99 Å", "trapped_pairs": [{"what": "two holes, on a Te that five or six short bonds show to be hexavalent", "mainly_on": [{"atom": "Te80", "from_the_added_atom_angstrom": 6.6, "bonds": "O at 1.89, O at 1.90, O at 1.94, O at 1.96, O at 1.96, O at 1.97 Å"}]}], "other_minima": [{"uncorrected_energy_over_this_in_hse06_ev": 0.29, "unpaired_electrons": 2}, {"uncorrected_energy_over_this_in_hse06_ev": 0.63, "unpaired_electrons": 0, "carriers": "on or beside the defect"}], "unpaired_electrons_tried_in_either_method": [0, 2], "starts": {"HSE06": 3, "r²SCAN": 19}, "largest_force_ev_per_angstrom": 0.027, "relaxed_positions_of_atoms_that_moved_over_0.15_angstrom": {"O1": [2.15, 4.62, 8.88], "O2": [6.64, 3.84, 1.9], "O3": [2.03, 2.82, 11.19], "O5": [1.36, 1.34, 5.74], "O6": [5.96, 6.01, 4.81], "O9": [0.7, 11.89, 7.92], "O11": [8.67, 5.86, 3.2], "O17": [0.73, 2.8, 7.96], "O19": [0.47, 1.12, -0.52], "O27": [9.53, 2.24, 10.81], "O34": [3.13, 10.71, 8.59], "O37": [1.71, 5.02, 2.7], "O38": [11.65, 3.34, 1.26], "O44": [9.22, 5.01, 0.5], "O50": [3.96, 0.66, 6.38], "O51": [7.58, 6.7, 9.44], "O53": [2.86, 1.39, 8.83], "O56": [1.56, 10.66, 1.35], "O60": [1.35, 7.68, 3.06], "O63": [9.8, 8.91, 9.85], "O64": [9.17, 0.8, 2.4], "O67": [7.8, 7.36, 0.9], "Te71": [10.04, 0.88, 4.05], "Te72": [8.03, 9.31, 10.21], "Te80": [1.63, 0.12, 9.63], "Te85": [0.67, 3.47, 3.41], "Te90": [11.52, 1.72, 6.84], "Te91": [3.23, 3.69, 10.07], "Te93": [4.36, 0.03, 8.09], "Te98": [2.31, 6.37, 3.97], "Te100": [8.25, 3.0, 1.01], "Te102": [11.32, 2.92, 10.73], "Cu103": [11.4, 7.76, 1.96]}}, {"charge": "+2", "unpaired_electrons": 1, "carriers": "on or beside the defect", "lowest_of_the_charges_tried_at_fermi_levels": "above 0.97 eV and below 1.55 eV", "formation_energy_in_r2scan_ev": -1.73, "correction_included_in_hse06_ev": 0.56, "bonds_of_the_added_Cu": "O at 1.89, O at 1.91, O at 1.92, O at 1.93 Å", "atoms_with_most_spin": [{"atom": "Cu103", "spin": 0.71}], "unpaired_electrons_tried_in_either_method": [1], "starts": {"HSE06": 1, "r²SCAN": 16}, "largest_force_ev_per_angstrom": 0.036, "relaxed_positions_of_atoms_that_moved_over_0.15_angstrom": {"O1": [1.66, 4.54, 9.27], "O2": [6.7, 3.82, 2.04], "O4": [10.86, 4.9, 8.78], "O5": [1.31, 1.26, 5.44], "O7": [7.63, 10.73, 8.92], "O8": [3.4, 2.28, 3.91], "O9": [0.97, 11.75, 7.53], "O10": [4.14, 11.71, 2.03], "O11": [8.62, 6.43, 3.21], "O13": [4.14, 6.23, 3.0], "O14": [11.49, 0.44, 3.11], "O15": [9.29, 11.59, 6.77], "O17": [0.79, 2.68, 7.71], "O18": [10.56, 1.65, 8.35], "O19": [0.25, 1.26, 0.52], "O22": [5.49, 7.54, -0.59], "O23": [9.04, 9.68, 4.36], "O26": [10.42, 2.7, 3.71], "O29": [-0.23, 8.89, 0.15], "O30": [11.64, 10.32, 4.99], "O31": [11.91, 7.78, 8.51], "O34": [3.15, 10.82, 8.59], "O35": [6.39, 9.16, 4.61], "O36": [1.01, 6.59, 11.71], "O38": [11.52, 4.11, 1.15], "O39": [2.5, 9.68, 5.75], "O40": [6.08, 10.65, 0.27], "O41": [0.82, 10.64, 10.02], "O42": [5.02, 9.97, 6.83], "O44": [8.79, 5.05, 0.7], "O45": [7.49, 7.71, 6.72], "O46": [4.81, 9.12, 2.33], "O50": [4.0, 0.49, 6.21], "O51": [7.33, 5.8, 9.52], "O52": [8.66, 10.52, 0.35], "O53": [3.25, 1.49, 8.56], "O54": [6.05, 1.76, 3.73], "O55": [4.21, 5.54, 8.71], "O56": [1.42, 10.74, 1.46], "O57": [2.78, 7.61, 9.99], "O60": [1.86, 7.86, 3.08], "O61": [7.28, 11.58, 4.75], "O62": [8.34, 2.24, 5.09], "O63": [9.42, 8.74, 9.52], "O64": [8.94, 0.7, 2.42], "O66": [2.77, 7.49, 7.4], "O67": [8.0, 7.5, 0.63], "O68": [11.54, 9.5, 2.58], "Te70": [9.42, 6.56, 1.61], "Te71": [9.81, 0.95, 4.07], "Te72": [7.7, 9.36, 10.13], "Te73": [1.45, 8.82, 7.14], "Te74": [10.74, 8.61, 4.79], "Te75": [4.22, 7.36, 8.74], "Te76": [2.91, 1.46, 1.37], "Te77": [12.15, 4.78, 7.53], "Te78": [7.49, 11.5, 1.56], "Te79": [4.3, 9.94, 5.08], "Te80": [1.73, 0.42, 9.44], "Te81": [3.06, 7.03, 0.45], "Te82": [5.76, 7.42, 3.63], "Te83": [6.52, 5.97, 11.16], "Te87": [0.86, 10.53, 3.55], "Te88": [6.67, 1.61, 5.56], "Te89": [10.96, 7.53, 10.01], "Te91": [3.21, 3.79, 9.96], "Te93": [4.44, 0.03, 7.99], "Te95": [7.93, 3.52, 9.02], "Te97": [11.88, 11.27, 0.06], "Te98": [2.53, 6.41, 4.01], "Te100": [8.16, 2.96, 1.04], "Cu103": [12.46, 8.28, 1.48]}}, {"charge": "+1", "unpaired_electrons": 0, "carriers": "on or beside the defect", "lowest_of_the_charges_tried_at_fermi_levels": "above 1.55 eV and below 2.25 eV", "formation_energy_in_r2scan_ev": -0.69, "correction_included_in_hse06_ev": 0.21, "bonds_of_the_added_Cu": "O at 2.04, O at 2.07, O at 2.27, Te at 2.50, Te at 3.11 Å", "other_minima": [{"uncorrected_energy_over_this_in_hse06_ev": 0.37, "unpaired_electrons": 0}], "unpaired_electrons_tried_in_either_method": [0, 2], "starts": {"HSE06": 2, "r²SCAN": 17}, "largest_force_ev_per_angstrom": 0.036, "relaxed_positions_of_atoms_that_moved_over_0.15_angstrom": {"O11": [8.67, 5.91, 3.18], "O37": [1.71, 5.03, 2.7], "O38": [11.43, 3.77, 1.31], "O44": [8.97, 5.07, 0.45], "O51": [7.6, 6.77, 9.44], "O55": [4.94, 6.24, 8.99], "O60": [1.32, 7.67, 3.09], "O66": [2.87, 7.56, 7.61], "Te71": [10.04, 0.9, 3.99], "Te81": [2.57, 6.69, 0.48], "Te85": [0.6, 3.47, 3.31], "Te98": [2.27, 6.36, 3.99], "Cu103": [11.41, 7.77, 1.86]}}, {"charge": "0", "unpaired_electrons": 1, "carriers": "on or beside the defect", "formation_energy_in_r2scan_ev": 1.53, "bonds_of_the_added_Cu": "O at 1.89, O at 1.94, O at 1.98, Te at 2.50 Å", "atoms_with_most_spin": [{"atom": "Cu103", "spin": 0.54}, {"atom": "Te81", "spin": 0.19, "from_the_added_atom_angstrom": 2.5, "bonds": "O at 1.90, O at 1.96, Cu at 2.50 Å"}], "other_minima": [{"uncorrected_energy_over_this_in_hse06_ev": 0.1, "unpaired_electrons": 1}], "unpaired_electrons_tried_in_either_method": [1], "starts": {"HSE06": 3, "r²SCAN": 20}, "largest_force_ev_per_angstrom": 0.014, "relaxed_positions_of_atoms_that_moved_over_0.15_angstrom": {"O1": [1.89, 4.52, 9.27], "O2": [6.84, 3.8, 2.18], "O3": [2.64, 2.79, 11.09], "O4": [10.99, 4.82, 8.82], "O5": [1.26, 1.31, 5.35], "O6": [6.42, 6.04, 4.75], "O7": [7.61, 10.82, 9.03], "O8": [3.4, 2.29, 3.85], "O9": [1.04, 11.78, 7.49], "O11": [8.57, 6.77, 3.14], "O12": [7.05, 3.25, 10.81], "O13": [4.2, 6.22, 2.94], "O14": [11.44, 0.4, 3.1], "O15": [9.27, 11.55, 6.89], "O17": [0.89, 2.68, 7.71], "O18": [10.62, 1.63, 8.44], "O19": [0.29, 1.15, 0.45], "O20": [1.68, 3.99, 5.1], "O21": [9.85, 8.63, 6.47], "O22": [5.46, 7.54, -0.62], "O23": [9.12, 9.87, 4.37], "O24": [7.79, 1.64, 8.64], "O25": [0.48, 7.67, 5.92], "O26": [10.38, 2.68, 3.72], "O27": [9.6, 2.46, 10.83], "O29": [0.06, 8.73, 0.11], "O30": [11.66, 10.29, 5.0], "O31": [11.86, 7.7, 8.45], "O32": [8.12, 5.02, 6.77], "O33": [4.77, 2.31, 1.53], "O34": [3.17, 10.67, 8.6], "O35": [6.53, 9.1, 4.55], "O36": [0.39, 5.96, 11.06], "O38": [11.71, 3.98, 1.16], "O39": [2.46, 9.56, 5.8], "O40": [6.04, 10.63, 0.3], "O41": [0.91, 10.56, 9.96], "O42": [5.03, 9.74, 6.85], "O43": [4.39, 7.86, 4.83], "O44": [8.92, 4.99, 0.88], "O45": [7.43, 7.55, 6.88], "O46": [4.83, 9.09, 2.36], "O50": [4.0, 0.16, 6.19], "O51": [7.11, 5.58, 9.61], "O52": [8.63, 10.5, 0.46], "O53": [3.34, 1.3, 8.46], "O54": [6.06, 1.76, 3.84], "O55": [4.2, 5.65, 8.6], "O56": [1.45, 10.69, 1.44], "O58": [4.74, 4.91, -0.22], "O59": [3.18, 0.16, 11.06], "O60": [1.99, 7.99, 3.31], "O61": [7.21, 11.61, 4.92], "O62": [8.36, 2.24, 5.26], "O63": [9.53, 9.03, 9.59], "O64": [8.87, 0.69, 2.53], "O66": [2.56, 7.44, 7.54], "O67": [8.12, 7.55, 0.43], "O68": [11.63, 9.46, 2.57], "Te69": [6.23, 5.25, 6.56], "Te70": [9.4, 6.69, 1.53], "Te71": [9.82, 0.92, 4.11], "Te72": [7.78, 9.33, 10.18], "Te74": [10.7, 8.61, 4.72], "Te75": [4.03, 7.44, 8.95], "Te76": [3.08, 1.49, 1.25], "Te77": [12.36, 4.8, 7.64], "Te78": [7.42, 11.51, 1.57], "Te80": [1.82, 0.37, 9.4], "Te81": [2.34, 6.52, 0.41], "Te82": [5.89, 7.46, 3.59], "Te83": [6.22, 5.84, 11.24], "Te84": [2.7, 2.43, 5.58], "Te87": [0.86, 10.53, 3.57], "Te88": [6.65, 1.7, 5.69], "Te89": [10.97, 7.42, 10.02], "Te91": [3.61, 3.75, 9.7], "Te93": [4.49, -0.2, 7.98], "Te95": [7.86, 3.62, 9.08], "Te97": [11.95, 11.12, -0.02], "Te98": [2.71, 6.47, 4.06], "Te99": [9.25, 12.05, 8.66], "Te100": [8.28, 3.0, 1.1], "Te102": [11.43, 2.85, 10.81], "Cu103": [12.92, 8.41, 1.49]}}, {"charge": "−1", "unpaired_electrons": 0, "carriers": "on or beside the defect", "lowest_of_the_charges_tried_at_fermi_levels": "above 2.25 eV", "formation_energy_in_r2scan_ev": 2.94, "correction_included_in_hse06_ev": -0.17, "bonds_of_the_added_Cu": "O at 2.11, O at 2.15, Te at 2.50, Te at 2.87 Å", "other_minima": [{"uncorrected_energy_over_this_in_hse06_ev": 0.07, "unpaired_electrons": 0}], "unpaired_electrons_tried_in_either_method": [0], "starts": {"HSE06": 2, "r²SCAN": 20}, "largest_force_ev_per_angstrom": 0.027, "relaxed_positions_of_atoms_that_moved_over_0.15_angstrom": {"O1": [2.38, 4.4, 9.02], "O3": [2.23, 2.65, 11.23], "O4": [11.25, 5.08, 8.87], "O5": [1.47, 1.36, 5.8], "O9": [0.48, 11.8, 7.82], "O11": [8.98, 4.93, 3.15], "O12": [6.97, 3.44, 10.71], "O13": [3.89, 6.33, 3.03], "O15": [9.12, 11.87, 6.64], "O16": [11.47, 5.02, 3.91], "O17": [0.88, 2.62, 8.11], "O18": [10.23, 2.05, 8.22], "O19": [0.09, 1.11, 0.14], "O20": [1.86, 3.94, 5.04], "O22": [5.72, 8.07, -0.75], "O24": [7.68, 1.6, 8.81], "O27": [9.43, 2.69, 10.84], "O35": [6.24, 9.17, 4.58], "O37": [1.69, 5.09, 2.67], "O38": [11.51, 3.82, 1.38], "O43": [4.09, 8.04, 4.84], "O44": [8.58, 5.31, 0.7], "O46": [4.56, 8.98, 2.28], "O47": [9.82, 6.35, 5.46], "O48": [11.22, 3.91, 6.41], "O51": [7.58, 6.05, 9.37], "O53": [3.57, 1.8, 8.82], "O55": [4.77, 6.03, 8.79], "O57": [2.81, 7.62, 10.27], "O60": [1.27, 7.69, 3.09], "O61": [7.37, 11.48, 4.5], "O62": [8.52, 2.11, 4.75], "O63": [9.77, 8.97, 9.7], "O67": [8.05, 7.74, 0.43], "Te70": [8.88, 6.66, 2.09], "Te75": [4.24, 7.75, 8.96], "Te77": [12.59, 4.75, 7.6], "Te83": [6.6, 6.3, 10.9], "Te84": [2.94, 2.49, 5.81], "Te90": [11.54, 1.8, 6.81], "Te91": [3.53, 3.49, 10.15], "Te95": [7.91, 3.51, 9.04], "Te98": [2.23, 6.39, 4.01], "Te99": [9.33, 12.14, 8.44], "Te100": [8.13, 3.31, 1.1], "Cu103": [11.18, 7.65, 2.07]}}]}